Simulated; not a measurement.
{"formula": "InAl7N8", "space_group": "Cm", "property": "dielectric response", "method": {"name": "r²SCAN perturbation theory, at 0 K", "program": "dft", "known_error": "In our tests against measurements, in r²SCAN, electronic permittivities of main-group and closed-shell compounds were typically 4% too high (65 crystals), and static ones under 20 were 4% off (85, mostly measured at room temperature)."}, "notes": ["The indices and the reflectance, at normal incidence, hold well below the gap and above the vibrations, and the polarisability is by Clausius and Mossotti's relation. A single permittivity is a mean over directions, and the single index and the reflectance follow from the mean electronic permittivity. The principal indices are listed lowest first, and the birefringence is their spread.", "Tensors have x along a and y in the plane of a and b, and a Born tensor is that of the atom at its site's listed position, with a row for each direction of the field. An element's sites are numbered in the structure's order.", "The listed frequencies are harmonic, at Γ and transverse, with each degenerate set given once. Stability away from Γ wasn't calculated.", "The static permittivity is for a cell that keeps its shape, so it leaves out any part from a piezoelectric strain.", "The remaining notes are on the crystal's structure and ground state.", "The gap in r²SCAN is typically 20 to 30% too narrow, by our tests."], "caution": "Some of these results are doubtful; see the notes after them.", "structure": {"cell": {"a": 10.17, "b": 6.314, "c": 7.463, "beta": 132.77}, "sites": [["In", "2a", 0, 0, 0], ["Al", "2a", 0.0872, 0, 0.6678], ["Al", "2a", 0.5007, 0, 0.0077], ["Al", "2a", 0.5767, 0, 0.6676], ["Al", "4b", 0.2497, 0.2528, 0.5039], ["Al", "4b", 0.3372, 0.2498, 0.1753], ["N", "2a", 0.2086, 0, 0.0022], ["N", "2a", 0.277, 0, 0.6696], ["N", "2a", 0.6919, 0, 0.0059], ["N", "2a", 0.7505, 0, 0.6437], ["N", "4b", 0.0273, 0.2674, 0.1858], ["N", "4b", 0.4389, 0.2528, 0.5055]], "relaxed_in": "r²SCAN", "starting_structure": "an ordered model of a disordered alloy, made by putting other elements into a structure from the Materials Project or the Crystallography Open Database and relaxing it with the learned potential PET-OMat"}, "values": {"static_permittivity": 8.64, "electronic_permittivity": 4.5, "ionic_permittivity": 4.14, "refractive_index": 2.12, "principal_refractive_indices": [2.105, 2.108, 2.149], "birefringence": 0.044, "reflectance_below_the_gap": 0.129, "electronic_polarisability_Å3_per_formula_unit": 22.6, "static_permittivity_tensor": [[9.47, 0, 0.01], [0, 8.23, 0], [0.01, 0, 8.21]], "electronic_permittivity_tensor": [[4.62, 0, 0.01], [0, 4.43, 0], [0.01, 0, 4.44]], "born_charges_e": [{"site": "In", "mean": 2.61, "tensor": [[2.74, 0, -0.04], [0, 2.53, 0], [-0.01, 0, 2.56]]}, {"site": "Al1", "mean": 2.56, "tensor": [[2.63, 0, -0.15], [0, 2.51, 0], [0.06, 0, 2.55]]}, {"site": "Al2", "mean": 2.66, "tensor": [[2.81, 0, 0.03], [0, 2.65, 0], [0.03, 0, 2.5]]}, {"site": "Al3", "mean": 2.63, "tensor": [[2.83, 0, -0.11], [0, 2.55, 0], [0.11, 0, 2.5]]}, {"site": "Al4", "mean": 2.58, "tensor": [[2.57, 0.05, 0.01], [0.03, 2.55, 0.07], [0, 0.06, 2.61]]}, {"site": "Al5", "mean": 2.61, "tensor": [[2.74, 0.03, 0.13], [0.05, 2.54, 0.03], [-0.08, 0.03, 2.55]]}, {"site": "N1", "mean": -2.6, "tensor": [[-2.65, 0, -0.02], [0, -2.58, 0], [0.05, 0, -2.57]]}, {"site": "N2", "mean": -2.61, "tensor": [[-2.74, 0, 0.03], [0, -2.55, 0], [0.01, 0, -2.54]]}, {"site": "N3", "mean": -2.57, "tensor": [[-2.67, 0, -0.04], [0, -2.53, 0], [-0.03, 0, -2.52]]}, {"site": "N4", "mean": -2.6, "tensor": [[-2.7, 0, 0.05], [0, -2.57, 0], [-0.02, 0, -2.54]]}, {"site": "N5", "mean": -2.63, "tensor": [[-2.74, -0.01, -0.04], [0.01, -2.57, 0], [-0.01, 0.02, -2.59]]}, {"site": "N6", "mean": -2.59, "tensor": [[-2.69, -0.01, 0.03], [-0.06, -2.54, 0], [-0.01, 0.01, -2.55]]}], "infrared_active_frequencies_cm-1": [147, 154, 164, 232, 260, 269, 280, 283, 295, 295, 301, 302, 336, 382, 465, 498, 509, 516, 540, 544, 551, 592, 599, 609, 611, 617, 618, 624, 634, 637, 639, 651, 651, 655, 665, 678, 684, 694, 709, 713, 719, 724, 733, 742, 759], "permittivity_that_each_adds": [0.02, 0.02, 0.02, 0.0, 0.0, 0.0, 0.0, 0.0, 0.01, 0.0, 0.0, 0.0, 0.0, 0.03, 0.02, 0.03, 0.05, 0.06, 0.01, 0.0, 0.0, 0.74, 0.02, 0.23, 0.43, 0.27, 0.24, 0.02, 0.04, 0.0, 0.05, 0.8, 0.4, 0.38, 0.0, 0.0, 0.03, 0.0, 0.02, 0.0, 0.05, 0.03, 0.01, 0.01, 0.06], "other_optical_frequencies_cm-1": [], "highest_polar_longitudinal_frequency_cm-1": 882}, "ground_state": {"method": "r²SCAN", "program": "dft", "energy_above_hull_meV_per_atom": 46, "magnetic_order": "none"}, "notes_on_the_results": {"notes": ["The k-mesh may be coarse for the vibrations. It wasn't refined further, since a small error in their forces would change the static permittivity by under 4%.", "Of the 4.14 that the ions add to the mean permittivity, 0.80 comes from the vibration at 651 cm⁻¹ (kinetic energy 69% N and 31% Al), 0.74 from that at 592 cm⁻¹ (68% N and 31% Al) and 0.43 from that at 611 cm⁻¹ (74% N and 25% Al). The polar vibrations' mean frequency, weighted by what each adds and taken over inverse squares, is 618 cm⁻¹. That leaves out those under 382 cm⁻¹, which together add only 0.09.", "The lowest optical vibration's kinetic energy is 57% In, 27% Al and 16% N, and the highest one's 87% N and 12% Al."]}, "run_times": {"this_property": ["r²SCAN DFPT Γ-point phonons, permittivity and Born charges with their ground state (16 atoms, 63 k-points, 63-point k-mesh for the density and further k-points of its own for the field's response): 34 s on 16 vCPUs (Intel Xeon)."]}}